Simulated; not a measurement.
{"material": "amorphous Ta₅₄Zn₃₀Si₁₆ oxide", "family": "optical oxide films and glasses", "design": {"base": "Ta", "second": "Zn", "second_percent": 30, "third": "Si", "third_percent": 16, "fourth": null, "fourth_percent": 0}, "nominal_atomic_percent": {"O": 66.33, "Si": 5.39, "Ta": 18.18, "Zn": 10.1}, "method": "One cell of this glass, which learned potentials quenched from the melt and DFT then relaxed. One cell's values scatter about the glass's. Springs kept the hot anions from pairing. So fast a quench leaves more disorder than a real glass has, and the composition may really crystallise or unmix. VASP then calculated the cells in r²SCAN+rVV10 at one k-point, without spin. A cell counts as relaxed if no force is over 0.15 eV/Å. A learned potential proposes how the ions follow a strain or a field, and directions in which it slides are pinned. That can leave one cell's modulus a fifth too high. The moduli are Voigt's averages, an upper bound. Neighbours are counted within 1.32 times the cation's usual distance to its three nearest anions, and their means are over the cations. The mean bond length averages each kind of bond's median. The formation energy is from the elements' crystals and molecules, whose runs had their own cutoff and k-meshes, with no correction. The electrons' responses are plain r²SCAN's. The spectrum is of independent electrons on a finer mesh, with the empty bands raised by HSE06's shift. Tauc's line is fitted where α is 30,000 to 200,000 per cm, and no gap is given where it ends well below the cells' lowest transitions. The index is at 633 nm, from ε∞ in a finite field, with that spectrum's dispersion.", "check_against_measurements": {"summary": "Against measurements on dense films and bulk glasses of oxides and oxynitrides, this method's mean error, and its root-mean-square error in a change, were: density 1% low and 5% (45 cases); Young's modulus 18% low and 21% (29 cases); index 1% high and 3% (34 cases); dielectric constant κ 3% low and 37% (76 cases); Tauc gap 13% low and 23% (31 cases, and 1 with no value). Over amorphous materials of all sorts, they were 1% high and 2% for 50 bond lengths, and 1% high and 13% for 53 coordination numbers. No formation energy or thermal conductivity was compared.", "properties": {"density": {"bar": "met", "least_change_taken_as_resolved": "12%"}, "Young's modulus": {"bar": "missed, with an error in a change of 21% (23% among films), against a bar of 11% and 64% for predicting no change", "least_change_taken_as_resolved": "26%"}, "refractive index": {"bar": "missed, with an error in a change of 4.1% among films, against a bar of 3.5% and 19% for predicting no change", "least_change_taken_as_resolved": "7%"}, "dielectric constant κ": {"bar": "missed, with an error in a change of 37% (45% among films), against a bar of 15% and 90% for predicting no change", "least_change_taken_as_resolved": "57%"}, "Tauc gap": {"bar": "missed, with an error in a change of 23%, against a bar of 9% and 39% for predicting no change", "least_change_taken_as_resolved": "26%"}, "mean bond length": {"bar": "missed, with an error in a change of 2.7% among films, against a bar of 2% and 22% for predicting no change", "least_change_taken_as_resolved": "4%"}, "mean coordination number": {"bar": "missed, with an error in a change of 13% (15% among films), against a bar of 10% and 69% for predicting no change", "least_change_taken_as_resolved": "17%"}}}, "atoms_in_the_cell": {"O": 65, "Si": 5, "Ta": 18, "Zn": 10}, "density_g_per_cm3": 6.413, "youngs_modulus_gpa": 88.811, "mean_coordination": 5.03, "mean_bond_length_angstrom": 1.93, "formation_energy_ev_per_atom": -2.722, "bulk_modulus_gpa": 82.746, "shear_modulus_gpa": 33.612, "failures": [], "structure_from_the_learned_potential": {"cubic_cell_side_angstrom": 10.957, "positions_angstrom": {"O": [[9.356, 9.169, 7.1], [8.489, 4.8, 9.649], [5.954, 9.851, 1.85], [7.504, 2.01, 9.916], [9.206, 6.911, 10.645], [3.711, 6.392, 5.704], [10.367, 1.146, 0.583], [8.095, 7.069, 8.212], [2.927, 0.42, 6.369], [8.976, 3.303, 7.79], [9.859, 1.017, 8.9], [1.771, 4.182, 3.743], [3.613, 3.769, 10.646], [5.98, 8.079, 9.712], [0.311, 4.819, 1.452], [6.038, 10.655, 4.159], [1.211, 6.87, 6.486], [7.778, 8.678, 4.542], [0.175, 10.402, 5.606], [0.064, 3.183, 10.15], [1.928, 7.207, 4.025], [6.013, 6.874, 4.324], [4.153, 3.819, 2.281], [5.356, 1.062, 0.424], [2.689, 8.965, 5.718], [5.882, 7.166, 6.92], [1.944, 9.818, 3.205], [6.056, 5.285, 0.714], [3.997, 1.037, 2.581], [5.163, 5.148, 8.493], [10.438, 6.105, 8.231], [6.491, 2.362, 3.484], [2.064, 0.733, 10.315], [10.432, 1.831, 6.178], [2.073, 4.954, 8.69], [5.759, 4.759, 5.809], [3.115, 7.563, 8.162], [9.881, 9.472, 10.158], [7.138, 10.374, 10.267], [7.114, 7.726, 2.149], [10.41, 4.2, 5.687], [1.05, 7.441, 1.683], [0.815, 9.727, 0.688], [8.331, 0.565, 6.569], [4.241, 8.46, 3.384], [3.11, 6.233, 2.037], [1.669, 2.506, 1.585], [5.777, 1.794, 6.63], [7.538, 1.021, 1.471], [10.087, 2.732, 3.12], [2.842, 2.325, 8.374], [4.199, 10.613, 8.967], [6.62, 9.535, 7.025], [0.864, 7.368, 10.09], [9.567, 8.058, 2.1], [3.502, 9.188, 0.787], [8.939, 3.427, 0.702], [1.737, 1.437, 4.205], [3.871, 6.512, 10.466], [8.184, 5.316, 2.758], [8.023, 3.131, 5.331], [0.926, 10.649, 8.322], [4.086, 2.796, 4.716], [8.718, 6.718, 5.482], [10.5, 6.255, 3.733]], "Si": [[6.941, 0.88, 10.908], [5.325, 6.308, 5.663], [9.366, 3.103, 6.258], [9.093, 6.225, 9.154], [2.454, 7.395, 5.526]], "Ta": [[7.866, 8.12, 6.652], [5.867, 2.979, 5.275], [0.172, 10.927, 10.303], [1.174, 5.769, 2.847], [9.96, 0.104, 7.114], [4.772, 6.9, 8.864], [8.67, 6.999, 3.44], [3.003, 2.617, 3.095], [1.857, 10.577, 4.944], [2.728, 8.395, 2.208], [10.608, 8.153, 0.455], [10.705, 2.94, 1.365], [5.886, 0.756, 2.476], [6.108, 8.706, 3.466], [2.713, 0.505, 8.214], [9.179, 2.904, 9.623], [1.444, 6.597, 8.493], [4.255, 5.127, 0.826]], "Zn": [[6.563, 0.167, 5.987], [3.809, 3.915, 8.646], [6.805, 8.705, 0.401], [7.939, 5.151, 0.704], [3.782, 10.912, 0.059], [5.988, 9.866, 8.792], [8.284, 3.439, 3.366], [0.45, 2.835, 4.652], [1.998, 2.77, 10.4], [10.45, 6.049, 6.018]]}}, "structure_relaxed_by_dft": {"cubic_cell_side_angstrom": 10.965, "positions_angstrom": {"O": [[9.361, 9.178, 7.114], [8.491, 4.806, 9.65], [5.962, 9.859, 1.859], [7.515, 2.009, 9.922], [9.211, 6.925, 10.653], [3.721, 6.406, 5.694], [10.374, 1.149, 0.587], [8.09, 7.076, 8.218], [2.931, 0.425, 6.373], [8.989, 3.319, 7.8], [9.875, 1.026, 8.911], [1.783, 4.186, 3.741], [3.633, 3.775, 10.649], [5.978, 8.073, 9.739], [0.325, 4.817, 1.439], [6.016, 10.662, 4.161], [1.218, 6.87, 6.499], [7.773, 8.694, 4.569], [0.166, 10.398, 5.61], [0.066, 3.185, 10.16], [1.92, 7.208, 4.029], [6.048, 6.881, 4.339], [4.153, 3.834, 2.278], [5.371, 1.064, 0.421], [2.687, 8.977, 5.724], [5.874, 7.181, 6.938], [1.95, 9.83, 3.212], [6.067, 5.326, 0.709], [3.996, 1.039, 2.555], [5.175, 5.146, 8.502], [10.445, 6.111, 8.238], [6.494, 2.364, 3.49], [2.073, 0.733, 10.32], [10.438, 1.827, 6.185], [2.065, 4.935, 8.704], [5.759, 4.767, 5.825], [3.117, 7.559, 8.155], [9.9, 9.481, 10.153], [7.156, 10.369, 10.279], [7.123, 7.734, 2.165], [10.415, 4.203, 5.693], [1.038, 7.451, 1.693], [0.822, 9.733, 0.691], [8.325, 0.578, 6.594], [4.242, 8.436, 3.381], [3.094, 6.233, 2.024], [1.678, 2.51, 1.579], [5.768, 1.799, 6.646], [7.551, 1.015, 1.471], [10.09, 2.744, 3.127], [2.847, 2.324, 8.386], [4.215, 10.613, 8.971], [6.618, 9.547, 7.025], [0.861, 7.36, 10.111], [9.571, 8.064, 2.108], [3.508, 9.194, 0.785], [8.951, 3.433, 0.696], [1.739, 1.442, 4.207], [3.852, 6.514, 10.462], [8.187, 5.318, 2.759], [8.024, 3.131, 5.342], [0.926, 10.654, 8.335], [4.092, 2.796, 4.714], [8.731, 6.727, 5.488], [10.501, 6.25, 3.727]], "Si": [[6.957, 0.874, 10.913], [5.334, 6.318, 5.67], [9.371, 3.105, 6.268], [9.095, 6.234, 9.157], [2.454, 7.403, 5.532]], "Ta": [[7.868, 8.133, 6.654], [5.873, 2.987, 5.289], [0.188, 10.939, 10.306], [1.176, 5.776, 2.836], [9.964, 0.105, 7.122], [4.779, 6.902, 8.86], [8.667, 7.002, 3.449], [3.007, 2.619, 3.088], [1.855, 10.589, 4.952], [2.72, 8.403, 2.206], [10.61, 8.165, 0.455], [10.718, 2.933, 1.372], [5.896, 0.762, 2.47], [6.103, 8.722, 3.478], [2.727, 0.498, 8.224], [9.189, 2.907, 9.631], [1.444, 6.589, 8.51], [4.263, 5.141, 0.818]], "Zn": [[6.559, 0.171, 5.989], [3.823, 3.907, 8.637], [6.825, 8.694, 0.414], [7.945, 5.151, 0.703], [3.785, 10.925, 0.074], [6.0, 9.85, 8.807], [8.281, 3.439, 3.373], [0.469, 2.854, 4.664], [1.997, 2.809, 10.373], [10.468, 6.057, 6.016]]}}, "run_times": ["melt and quench on the learned potential PET-MAD-S 1.6 (with VASP's single points, to correct its pressure), 6 runs (98 to 101 atoms): 4,174 to 5,023 s each on 4 vCPUs (Intel Xeon).", "r²SCAN+rVV10 relaxation in VASP, 6 runs (98 to 101 atoms): 575 to 3,801 s each on 16 vCPUs (AMD EPYC, Intel Xeon).", "r²SCAN response to a field in VASP, 4 runs (98 to 101 atoms): 1,401 to 2,098 s each on 16 vCPUs (AMD EPYC, Intel Xeon).", "r²SCAN+rVV10 force constants in VASP, 4 runs (98 to 101 atoms): 1,192 to 1,677 s each on 16 vCPUs (AMD EPYC, Intel Xeon).", "r²SCAN+rVV10 elastic constants in VASP, 6 runs (98 to 101 atoms): 1,836 to 3,522 s each on 16 vCPUs (AMD EPYC, Intel Xeon).", "HSE06 levels in VASP, 4 runs (98 to 101 atoms): 198 to 374 s each on 16 vCPUs (AMD EPYC, Intel Xeon).", "r²SCAN optical spectrum in VASP, 4 runs (98 to 101 atoms): 599 to 915 s each on 16 vCPUs (AMD EPYC, Intel Xeon)."]}